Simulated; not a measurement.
{"formula": "MnNi5", "space_group": "P-62m", "property": "Bader charges", "method": {"name": "r²SCAN, with Bader's analysis of the density", "program": "our DFT code", "known_error": "In our tests on over 100 crystals, our DFT code's and VASP's mean charges of an element differed by 0.01 e in the median, and by about 0.3 e at most, in perchlorates, where our DFT code's match a calculation with all the electrons."}, "notes": ["Sites are numbered by element in the order of the structure's list, and are given only where an element's atoms differ by 0.05 e or more.", "A Bader charge is not an oxidation state: in a salt it's usually smaller, and in an alloy it also counts how the atoms share the space.", "Our own script averages the atoms' charges, and gives any maximum of the density on a bond between two like atoms of a non-metal or metalloid to those atoms.", "Electrons between the atoms, as in an electride, count as an atom's unless the density has a maximum there.", "The remaining notes are on the crystal's structure and ground state.", "r²SCAN can give a metal moments that are too large, or that the real one lacks, and can choose the wrong order."], "caution": "The crystal's structure or ground state is in some doubt; see the notes after the results.", "values": {"mean_charges_e": {"Mn": 0.68, "Ni": -0.14}, "charges_of_unlike_sites_e": {"Ni1": -0.18, "Ni2": -0.1}, "mean_basin_volumes_Å3": {"Mn": 10.1, "Ni": 11.2}}, "structure": {"cell": {"a": 4.34, "c": 4.039}, "sites": [["Mn", "1a", 0, 0, 0], ["Ni", "2c", "1/3", "2/3", 0], ["Ni", "3g", 0.3466, 0, 0.5]], "relaxed_in": "r²SCAN", "starting_structure": "a calculated one from the Alexandria database"}, "ground_state": {"method": "r²SCAN", "program": "our DFT code", "energy_above_hull_meV_per_atom": 61, "magnetic_order": "ferromagnetic"}, "notes_on_the_results": {"notes": ["The remaining notes are on the crystal's structure and ground state.", "Another structure of this formula, one from Alexandria in space group Cmmm, lies 55 meV per atom below the crystal."]}, "run_times": {"this_property": ["Our DFT code, r²SCAN single point with Bader charges (6 atoms, 12×12×12 k-mesh, spin-polarised): 1.7 min on 4 vCPUs (AMD EPYC)."]}}